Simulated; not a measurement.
{"title": "In dissolved in TiN", "series": ["Guests in TiN, between the sites", "Guests in TiN, on the N site", "Guests in TiN, on the Ti site", "In in conducting nitrides, between the sites", "In in conducting nitrides, on a metal's site", "In in conducting nitrides, on a non-metal's site"], "method": "Plane-wave PAW DFT in our DFT code, in a neutral periodic cell of the ideal crystal, of fixed size, at 0 K, with no zero-point energy or spin–orbit coupling. The learned potential PET-OMat-S 1.0 proposed starting structures, and gives none of the values. r²SCAN relaxed them with quicker settings: a 2×2×2 k-mesh, a smearing of 0.2 eV, coarser grids, larger cores for a host's late metals, and plane waves that fade out around 390 eV. r²SCAN's energies are single points at those structures, on a 6×6×6 mesh (interpolated from a coarser one) with that cutoff at 510 eV and a search for lower electronic and magnetic states, and are extrapolated from a smearing of 0.1 eV to none. PBEsol, RPBE and optB86b-vdW gave single points on the coarse mesh, with spin only where r²SCAN has moments and with those structures stretched to each one's own lattice, and take r²SCAN's correction for the mesh.", "definitions": "A solution energy is that of putting one guest atom in the crystal, and is positive where that costs energy. The guest comes from body-centred tetragonal In. A removed host atom goes to a reservoir at either of two limits. Each is where the host meets that pure element (hexagonal close-packed Ti; N₂ gas) or, if that comes first, where the other element's vacancies cost nothing. Each method has its own limits, which are named as in r²SCAN. These are outer bounds, which ignore antisites, the host's other compounds and any that the guest would form. A relaxation volume is by how much the defect would swell a free crystal, from the cell's pressure. The strain energy is roughly what that swelling would take off the solution energy, and hasn't been taken off. A route's highest saddle includes the making of any vacancy, and so is its activation energy in equilibrium, along its easiest direction. Routes and sites that aren't listed aren't compared, and may be lower.", "known_errors": "These solution energies haven't been checked against measurements. Interstitials' barriers in compounds haven't been checked against measurements. In compounds, activation energies were on average 51% off the measured ones, and 9 of 10 were too high. That misses our mark for the values. In tests, a final mesh 1.6 times as dense moved 9 solution energies by 0.03 eV on average (0.9% of their size, and 0.06 eV at most). Cells of twice the size moved 15 solution energies by 0.05 eV on average (1.4% of their size, and 0.19 eV at most). VASP in our DFT code's place moved 9 solution energies by 0.01 eV on average (0.3% of their size, and 0.03 eV at most).", "doubts": ["Some of these results are doubtful; see the notes after them."], "host": {"name": "TiN", "structure": "rock salt", "space_group": "Fm-3m (225)", "r²SCAN lattice constants, Å": [4.232, 4.232, 4.232], "r²SCAN bulk modulus, GPa": 296, "supercell": "128 sites, at least 11.97 Å from their images", "formation energy, eV per atom": {"r²SCAN": -1.95, "PBEsol": -1.93, "RPBE": -1.52, "optB86b-vdW": -1.94}, "r²SCAN mean Bader charges, e": {"Ti": 1.83, "N": -1.83}, "r²SCAN chemical potentials, in eV from the pure elements'": {"Ti-rich (where N vacancies cost nothing)": {"Ti": -0.89, "N": -3.01}, "N-rich (where Ti vacancies cost nothing)": {"Ti": -3.11, "N": -0.8}}}, "sites": {"on the Ti site": {"solution energy, eV": {"against pure Ti": {"r²SCAN": 5.99, "PBEsol": 6.26, "RPBE": 5.97, "optB86b-vdW": 6.22}, "Ti-rich (where N vacancies cost nothing)": {"r²SCAN": 5.1, "PBEsol": 5.17, "RPBE": 4.98, "optB86b-vdW": 5.28}, "N-rich (where Ti vacancies cost nothing)": {"r²SCAN": 2.88, "PBEsol": 2.63, "RPBE": 3.22, "optB86b-vdW": 2.76}}, "agreement": "r²SCAN, PBEsol, RPBE and optB86b-vdW put its value against pure Ti from 5.97 to 6.26 eV, a spread of 5% of r²SCAN's value.", "in r²SCAN": {"guest's nearest atoms' distances, Å": {"N": [2.19, 2.19, 2.19, 2.19, 2.19, 2.19]}, "guest's Bader charge, e": 1.73, "guest's Bader volume, Å³": 10.3, "guest's moment, μB": 0.0, "relaxation volume, Å³": 6.8, "those distances in the perfect crystal, Å": {"N": [2.12, 2.12, 2.12, 2.12, 2.12, 2.12]}, "guest's distance from the site, Å": 0.0, "largest move of a host atom, Å": 0.07, "strain energy of the fixed cell, eV": 0.03, "atoms around the guest (x y z from it, Å)": "N 2.19 0.00 0.00; N 0.00 2.19 0.00; N 0.00 -2.19 0.00; N 0.00 0.00 2.19; N 0.00 0.00 -2.19; N -2.19 0.00 0.00; Ti 0.00 2.15 -2.15; Ti 2.15 0.00 -2.15; Ti -2.15 2.15 0.00; Ti 2.15 -2.15 0.00; Ti 0.00 -2.15 2.15; Ti -2.15 0.00 2.15; Ti 2.15 2.15 0.00; Ti 2.15 0.00 2.15; Ti 0.00 2.15 2.15; Ti 0.00 -2.16 -2.15; Ti -2.16 -2.15 0.00; Ti -2.15 0.00 -2.16"}}, "on the N site": {"solution energy, eV": {"against pure N": {"r²SCAN": 11.7, "PBEsol": 11.1, "RPBE": 10.44, "optB86b-vdW": 11.1}, "Ti-rich (where N vacancies cost nothing)": {"r²SCAN": 8.69, "PBEsol": 8.33, "RPBE": 8.39, "optB86b-vdW": 8.17}, "N-rich (where Ti vacancies cost nothing)": {"r²SCAN": 10.9, "PBEsol": 10.87, "RPBE": 10.15, "optB86b-vdW": 10.69}}, "agreement": "r²SCAN, PBEsol, RPBE and optB86b-vdW put its value against pure N from 10.44 to 11.70 eV, a spread of 11% of r²SCAN's value.", "in r²SCAN": {"guest's nearest atoms' distances, Å": {"Ti": [2.39, 2.39, 2.39, 2.39, 2.39, 2.39], "N": [3.02, 3.02, 3.02, 3.02, 3.02, 3.03, 3.03, 3.03, 3.03, 3.03, 3.03, 3.03]}, "guest's Bader charge, e": -0.62, "guest's Bader volume, Å³": 17.5, "guest's moment, μB": 0.0, "relaxation volume, Å³": 19.0, "those distances in the perfect crystal, Å": {"Ti": [2.12, 2.12, 2.12, 2.12, 2.12, 2.12]}, "guest's distance from the site, Å": 0.0, "largest move of a host atom, Å": 0.28, "strain energy of the fixed cell, eV": 0.27, "atoms around the guest (x y z from it, Å)": "Ti 0.00 0.00 -2.39; Ti -2.39 0.00 0.00; Ti 0.00 2.39 0.00; Ti 0.00 -2.39 0.00; Ti 2.39 0.00 0.00; Ti 0.00 0.00 2.39; N -2.14 0.00 -2.14; N 2.14 2.14 0.00; N 0.00 -2.14 -2.14; N 0.00 2.14 2.14; N -2.14 -2.14 0.00; N 2.14 0.00 2.14; N 0.00 2.14 -2.14; N -2.14 2.14 0.00; N 2.14 0.00 -2.14; N -2.14 0.00 2.14; N 2.14 -2.14 0.00; N 0.00 -2.14 2.14"}}, "added, as an interstitial": {"solution energy, eV": {"r²SCAN": 14.57, "PBEsol": 14.58, "RPBE": 14.01, "optB86b-vdW": 14.38}, "agreement": "r²SCAN, PBEsol, RPBE and optB86b-vdW put it from 14.01 to 14.58 eV, a spread of 4% of r²SCAN's value.", "in r²SCAN": {"form": "The guest is on a site of Ti, 0.04 Å from its centre. Empty or shared site: Ti (3.0 Å from the guest). An atom of Ti (3.1 Å from the guest) lies off the sites, 1.91 Å from an atom of N. An atom of Ti (3.1 Å from the guest) lies off the sites, 1.91 Å from an atom of N.", "guest's nearest atoms' distances, Å": {"N": [2.19, 2.19, 2.2, 2.2, 2.21, 2.22]}, "guest's Bader charge, e": 1.71, "guest's Bader volume, Å³": 10.5, "guest's moment, μB": 0.0, "relaxation volume, Å³": 27.9, "atoms around the guest (x y z from it, Å)": "N 2.19 -0.04 -0.02; N -2.19 -0.02 -0.04; N 0.02 -0.24 2.19; N -0.02 2.19 -0.24; N 0.00 -2.21 -0.04; N 0.00 -0.04 -2.22; Ti 2.17 2.13 -0.04; Ti -2.17 -0.04 2.14; Ti 0.02 2.12 -2.21; Ti -0.02 -2.20 2.12; Ti 2.15 -0.03 -2.18; Ti -2.15 -2.18 -0.03; Ti 2.15 -2.19 -0.04; Ti -2.15 -0.04 -2.20; Ti 0.00 -2.18 -2.18; Ti -2.30 2.09 -0.18; Ti 2.30 -0.18 2.10; Ti 0.57 1.55 2.65; Ti -0.58 2.66 1.54", "strain energy of the fixed cell, eV": 0.59}}}, "compared": {"Ti-rich (where N vacancies cost nothing)": {"lowest of these sites": {"r²SCAN": "Ti site", "PBEsol": "Ti site", "RPBE": "Ti site", "optB86b-vdW": "Ti site"}, "each route's highest saddle over the guest on its lowest site, eV": {"as an interstitial": {"r²SCAN": 11.03, "PBEsol": 10.84, "RPBE": 10.33, "optB86b-vdW": 10.5}, "by N vacancies": {"r²SCAN": 6.59, "PBEsol": 6.17, "RPBE": 6.05, "optB86b-vdW": 5.93}}, "lowest of these routes": {"r²SCAN": "by N vacancies", "PBEsol": "by N vacancies", "RPBE": "by N vacancies", "optB86b-vdW": "by N vacancies"}}, "N-rich (where Ti vacancies cost nothing)": {"lowest of these sites": {"r²SCAN": "Ti site", "PBEsol": "Ti site", "RPBE": "Ti site", "optB86b-vdW": "Ti site"}, "each route's highest saddle over the guest on its lowest site, eV": {"as an interstitial": {"r²SCAN": 13.24, "PBEsol": 13.38, "RPBE": 12.1, "optB86b-vdW": 13.02}, "by N vacancies": {"r²SCAN": 13.24, "PBEsol": 13.79, "RPBE": 11.34, "optB86b-vdW": 13.47}}, "lowest of these routes": {"r²SCAN": "by N vacancies", "PBEsol": "as an interstitial", "RPBE": "by N vacancies", "optB86b-vdW": "as an interstitial"}}}, "notes_on_the_results": {"doubts": ["The route by N vacancies has doubts, which its own record lists."]}, "run_times": ["r²SCAN relaxation of the perfect supercell, in our DFT code (128 atoms): 56 s on 16 vCPUs (AMD EPYC).", "r²SCAN single points at the full cutoff, on the fine mesh with a search for lower electronic states, and on the coarse mesh, in our DFT code, 8 runs (128 to 129 atoms): 344 to 1,114 s each on 32 vCPUs (AMD EPYC, Intel Xeon).", "single points in PBEsol, RPBE, optB86b-vdW, in our DFT code, 4 runs (128 to 129 atoms): 128 to 2,860 s each on 8 vCPUs (AMD EPYC, Intel Xeon).", "relaxations of a reference crystal or molecule in each functional, in our DFT code, 8 runs (2 atoms): 6 to 19 s each on 8 vCPUs (AMD EPYC).", "a search for single sites' forms with the learned potential PET-OMat-S 1.0, which only proposes structures, 2 runs (128 atoms): 52 to 61 s each on 4 vCPUs (Intel Xeon).", "r²SCAN relaxations of one site, in our DFT code, 2 runs (128 atoms): 97 to 101 s each on 8 vCPUs (AMD EPYC).", "a search for forms and paths with the learned potential PET-OMat-S 1.0, which only proposes structures, 2 runs (129 atoms): 1,357 to 3,327 s each on 8 vCPUs (AMD EPYC).", "a stretch of the search for the lowest path, which is many r²SCAN relaxations and elastic bands, in our DFT code, 4 runs (129 atoms): 12 to 3,561 s each on 16 vCPUs (AMD EPYC, Intel Xeon)."]}